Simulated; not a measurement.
{"formula": "Pd3As", "space_group": "I-4", "property": "Bader charges", "method": {"name": "r²SCAN, with Bader's analysis of the density", "program": "our DFT code", "known_error": "In our tests on over 100 crystals, our DFT code's and VASP's mean charges of an element differed by 0.01 e in the median, and by about 0.3 e at most, in perchlorates, where our DFT code's match a calculation with all the electrons."}, "notes": ["A Bader charge is not an oxidation state: in a salt it's usually smaller, and in an alloy it also counts how the atoms share the space.", "Our own script averages the atoms' charges, and gives any maximum of the density on a bond between two like atoms of a non-metal or metalloid to those atoms.", "Electrons between the atoms, as in an electride, count as an atom's unless the density has a maximum there."], "caution": "The crystal's structure or ground state is in some doubt; see the notes after the results.", "structure": {"cell": {"a": 10.06, "c": 4.842}, "sites": [["Pd", "8g", 0.0322, 0.1352, 0.2273], ["Pd", "8g", 0.076, 0.6119, 0.0103], ["Pd", "8g", 0.1723, 0.7208, 0.4947], ["As", "8g", 0.0446, 0.2181, 0.7297]], "relaxed_in": "r²SCAN", "starting_structure": "a calculated one from the Materials Project"}, "values": {"mean_charges_e": {"Pd": -0.06, "As": 0.17}, "mean_basin_volumes_Å3": {"Pd": 15.8, "As": 13.8}}, "ground_state": {"method": "r²SCAN", "program": "our DFT code", "energy_above_hull_meV_per_atom": 0, "magnetic_order": "none"}, "notes_on_the_results": {"notes": ["The remaining notes are on the crystal's structure and ground state.", "Learned potentials relaxed some other structures of this formula and put them higher, and DFT didn't calculate them, so one may still be lower."]}, "run_times": {"this_property": ["Our DFT code, r²SCAN single point with Bader charges (16 atoms, 375 k-points): 32 s on 16 vCPUs (AMD EPYC)."]}}